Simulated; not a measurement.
{"formula": "RbKPbO3", "space_group": "C2/c", "property": "spin–orbit splittings at the band edges", "method": {"name": "r²SCAN with spin–orbit coupling", "program": "dft", "known_error": "In our tests on 11 semiconductors with no atom heavier than tellurium, r²SCAN's split-off energies were typically 5% under the measured ones (in Carrier and Wei, arXiv:cond-mat/0403409), while its gaps are usually too narrow, and its spin splittings have had only one test against measurement (Sakano et al., arXiv:1205.3005)."}, "notes": ["The bands, and so the gap, were made self-consistent with spin–orbit coupling, with no atom moved.", "The crystal has an inversion, which with time reversal keeps every level twofold, so no band's spins are split.", "Coordinates of k are in the reciprocal axes of the conventional cell.", "The remaining notes are on the crystal's structure and ground state.", "The gap in r²SCAN is typically 20 to 30% too narrow, by our tests."], "values": {"r²SCAN_gap_without_the_coupling_eV": 1.85, "r²SCAN_gap_with_the_coupling_eV": 1.87, "valence_top_at": "near k = (0, 0.33, 0)", "conduction_bottom_at": "Γ", "valence_spin_splitting_meV": 0, "valence_spin_splitting_coefficient_α_eV_Å": 0, "conduction_spin_splitting_meV": 0, "conduction_spin_splitting_coefficient_α_eV_Å": 0}, "structure": {"cell": {"a": 6.385, "b": 12.676, "c": 5.994, "beta": 102.37}, "sites": [["Rb", "4e", 0, 0.2499, 0.25], ["K", "4e", 0, 0.5838, 0.25], ["Pb", "4e", 0, 0.9433, 0.25], ["O", "4e", 0, 0.7829, 0.25], ["O", "8f", 0.2061, 0.0421, 0.4908]], "relaxed_in": "r²SCAN", "starting_structure": "a calculated one from the Alexandria database"}, "ground_state": {"method": "r²SCAN", "program": "dft", "energy_above_hull_meV_per_atom": 10, "magnetic_order": "none"}, "notes_on_the_results": {"notes": ["Without the coupling, neither edge is a threefold level that lies clear of the other bands, so no split-off energy is given."]}, "run_times": {"this_property": ["r²SCAN+SOC single point with band energies (12 atoms, 45 k-points, with a search for the band edges over many further k-points): 12 s on 16 vCPUs (Intel Xeon)."]}}